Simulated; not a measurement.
{"formula": "MgRh2Sb", "space_group": "P4/mmm", "property": "relaxed structure and formation energy", "method": {"name": "r²SCAN", "program": "dft", "known_error": "On compounds other than oxides and halides in our tests, it missed measured formation enthalpies by 0.06 eV per atom and volumes by 1.6% on average. Its competing phases and elements may have used any of our builds. Put on one zero, their energies agreed within 0.13 meV per atom in nine of ten, but about one magnetic run in fifty ended in another state."}, "notes": ["A learned potential took the relaxation's first steps, and DFT finished it. No distortion of lower symmetry was looked for, except any that an order of spins or orbitals brings, so the crystal may be unstable against one.", "The values with spin–orbit coupling rest on a further run, with no atom moved. All the others leave it out.", "The hull is built from a list of measured and predicted phases of these elements, in the same method. Most of those were relaxed by a learned potential and then loosely by DFT, which in a few left the potential's cell as it was.", "In our tests the cohesive energies of 22 transition metals missed by 0.4 eV per atom on average, and a compound carries its elements' errors in proportion.", "The states at the Fermi level are averaged over about 0.1 eV.", "The formation energy is relative to hcp Mg, fcc Rh and rhombohedral Sb."], "structure": {"cell": {"a": 4.222, "c": 3.536}, "sites": [["Mg", "1a", 0, 0, 0], ["Rh", "2e", 0, 0.5, 0.5], ["Sb", "1c", 0.5, 0.5, 0]], "relaxed_in": "r²SCAN", "before_relaxation": {"source": "a calculated one from the Open Quantum Materials Database", "space_group": "P4/mmm", "cell": {"a": 4.265, "c": 3.538}, "sites": [["Mg", "1a", 0, 0, 0], ["Rh", "2e", 0, 0.5, 0.5], ["Sb", "1c", 0.5, 0.5, 0]]}}, "values": {"formation_energy_eV_per_atom": -0.553, "energy_above_hull_meV_per_atom": 55, "cohesive_energy_eV_per_atom": 4.34, "band_gap_eV": 0.0, "states_at_fermi_level_per_eV_per_atom": 0.3, "unenhanced_sommerfeld_coefficient_mJ_per_K2_per_mol_of_atoms": 0.72, "density_g_per_cm3": 9.27, "volume_Å3_per_atom": 15.76, "magnetic_order": "none", "formation_energy_with_spin_orbit_eV_per_atom": -0.546, "band_gap_with_spin_orbit_eV": 0.0, "states_at_fermi_level_with_spin_orbit_per_eV_per_atom": 0.31, "dimensions_of_bonding": 3, "is_polar": false, "nearest_neighbours_Å": {"Mg–Rh": 2.75, "Rh–Sb": 2.75}, "neighbours": {"Mg": "8 Rh at 2.75 Å and 4 Sb at 2.99 Å [cuboctahedron]", "Rh": "4 Mg at 2.75 Å, 4 Sb at 2.75 Å and 4 Rh at 2.99 Å [cuboctahedron]", "Sb": "8 Rh at 2.75 Å and 4 Mg at 2.99 Å [cuboctahedron]"}, "shortest_distances_of_other_pairs_Å": {"Mg–Mg": 3.54, "Sb–Sb": 3.54}, "lowest_mixture_of_other_formulas": [{"formula": "Mg2Rh3Sb", "space_group": "P-3m1", "share_of_atoms": 0.75, "formation_energy_eV_per_atom": -0.637, "structure_is_from": "OQMD"}, {"formula": "RhSb", "space_group": "Pnma", "share_of_atoms": 0.25, "formation_energy_eV_per_atom": -0.524, "structure_is_from": "the Materials Project"}], "energy_above_that_mixture_meV_per_atom": 55}, "notes_on_the_results": {"notes": ["Another structure of this formula, one from Alexandria in space group I4/mmm, lies 10 meV per atom below the crystal. That structure has a formation energy of −0.564 eV per atom and 15.6 Å³ per atom, and is listed with 4 atoms in its primitive cell. On its own mesh of k-points, that structure's gap is zero in r²SCAN.", "No lower state came from starting with parallel spins."]}, "run_times": {"relaxation_and_ground_state": ["The learned potential PET-MAD, first guess at the structure, which DFT may not use (4 atoms): 10 s on 4 vCPUs (AMD EPYC).", "r²SCAN single point, 4 runs (4 atoms): from 6 s (490 k-points, light settings) to 9 s (490 k-points, spin-polarised, light settings) on 4 vCPUs (Intel Xeon), summing to 31 s.", "r²SCAN relaxation (4 atoms, 588 k-points, 7 steps): 16 s on 4 vCPUs (Intel Xeon).", "r²SCAN relaxation (4 atoms, 3,146 k-points, 6 steps): 10 s on 16 vCPUs (Intel Xeon).", "r²SCAN single point with band energies (4 atoms, 686 k-points, bands at 312 k-points): 14 s on 4 vCPUs (Intel Xeon).", "r²SCAN single point with density of states (4 atoms, 2,304 k-points): 20 s on 4 vCPUs (Intel Xeon).", "r²SCAN+SOC single point with density of states (4 atoms, 2,304 k-points): 16 s on 16 vCPUs (Intel Xeon).", "Together these used 13 vCPU-minutes."]}}